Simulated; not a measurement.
{"property": "capture of carriers at a defect's level", "host": "monoclinic HfO₂", "formula": "HfO2", "space_group": "P2_1/c", "defect": "N on a site of O", "symbol": "N_O", "level": "(+2/+1)", "method": "Every value is calculated by DFT, and not measured, in our plane-wave PAW DFT code. Each is under its method's name: the screened hybrid HSE06; DD-r²SCAN, which is r²SCAN with a share of 1/ε∞ = 0.22 of unscreened exact exchange; the middle-range hybrid HISS; or plain r²SCAN, whose gap is too narrow. The cell has 144 sites, on r²SCAN's lattice, with one mean-value k-point and smooth cutoffs centred on 510 eV (HSE06 and HISS) and 540 eV (DD-r²SCAN and r²SCAN). Each charge's start came from a search of many sites, shapes and spins in r²SCAN and HSE06, on an earlier build. HSE06 relaxed those starts. To find two states that a downhill path joins, one charge's structure is then given the other charge and relaxed. Each method relaxed both states at those spins, and followed each along the line through the minima, with closed shells kept unpolarised. Lower electronic states were searched for at both minima's structures, and not at the other points. The points take a looser SCF tolerance than the default, which moved a test's energy by under 0.2 meV. Where the carrier leaves its orbital on the defect, the difference of the two curves is extended as a straight line. Levels have Kumagai and Oba's correction (Phys. Rev. B 89, 195205), and count from that method's own band edges. The ions beyond the cell are added, as a second vibration that a point charge displaces, to the relaxation energies, Huang–Rhys factors, light, barriers and cross-sections. Cross-sections follow Alkauskas, Yan and Van de Walle (Phys. Rev. B 90, 075202), on each method's anharmonic curves. All take HSE06's electron–phonon coupling with the bands within 26 meV of the edge, uncorrected for the cell's charge, and a point charge's Sommerfeld factor at HSE06's harmonic mean mass. That analysis is by our own code. There is no spin–orbit coupling, dispersion term, vibrational entropy or narrowing of the gap by vibrations.", "lab_check": {"result": "This kind missed most of the marks that were set before it was compared with measurements. Only its levels passed. The figures are HSE06's, mostly for Si, Ge and GaN, and no gate oxide or silicon nitride was checked.", "levels": "Passed in HSE06 and DD-r²SCAN, and missed in the other two. 55 of 57 were found, and missed by 0.13 eV on average (10% of the gap), and by up to 0.67. DD-r²SCAN's missed by 0.13, HISS's by 0.18 and r²SCAN's by 0.28. Differences within a host missed by 0.14 eV, which is 90% of their mean size, though those over 0.2 eV had the right sign in 93% of pairs. The only three in oxides (Ga₂O₃ and ZnO) were all about 0.4 eV too shallow (34 to 71% of their depth). HSE06's gaps of GaN and AlN are 8% too narrow, and the other hybrids' 5 to 16% too wide. Oxides' gaps may be further off.", "relaxation_energies": "Missed. 20 were too large by 0.17 eV on average (53% of the measured mean), as an offset and not a factor, and the other hybrids' were larger still. In GaN about 0.07 eV of that comes from how the measured ones are defined. Changes within a host were good to 28%, and those over 0.1 eV had the right sign in 96% of pairs. Ten phonon energies were 37% too low, largely as they leave out the ions beyond the cell.", "light": "Missed. All 16 energies were too low, by 0.45 eV on average (17%; DD-r²SCAN's missed by 12% and HISS's by 11%) and by up to 1.3 in ZnO, though changes over 0.2 eV within a host all had the right sign. Ten widths in GaN were within 11% on average, but their order was unreliable.", "cross_sections": "Missed badly. 30 of 44 got a value. The 16 that release under three times their relaxation energy were off by a median factor of 10, and by up to 10⁵. The other 14 were off by a median factor of about 6,000, and by up to 10¹⁰ or more, nearly all too low, as were all 7 at attractive centres.", "barriers": "Missed. The cross-sections' own had a value for only 11, which missed by 0.02 eV on average, or as much as their size. Of the 16 classical barriers on the curves, 8 were under 0.1 eV, and the rest were 0.12 to 2.3 eV. So a high barrier or a small cross-section here doesn't show that the real capture is slow."}, "known_error": "A random sample, of 69 levels of 25 defects, was repeated in HSE06 in a cell about twice as large, at one k-point. In gaps over 2 eV the levels moved by 0.3% of the gap on average, the relaxation energies by 1.5% of their mean and the barriers by 5% of theirs. In narrower gaps those were 1.3%, 7% and 27%, the last mostly in a few cases. Cross-sections typically moved under twofold, but at worst by over 10⁵ (in Ge). By the later, fuller set of those repeats, about one in nine distances between the minima, and one in seven Huang–Rhys factors, moved by 10% or more. Searching 26 crossings in all coordinates changed their barriers by about 20% of their mean, and lowered 5 by over 0.1 eV. In a small cell, VASP's HSE06 repeated 172 sums of the two relaxation energies to 0.3% of their mean in the wider gaps, and to 0.5% in the narrower. In one more it ended in another electronic state, and was 55% higher. A barrier that rests on an extended curve is rough. Searching 61 defects again, with three times the random moves, found a lower state at 7 of their 183 stable charges (4%).", "definitions": "Q is the mass-weighted distance along the straight line from the higher charge's minimum (x = 0) to the lower's (x = 1). A charge's relaxation energy is its energy at the other's structure above its own minimum. Its phonon energy is from the cell's curvature along Q about that minimum, and its Huang–Rhys factor counts the phonons in its relaxation. A barrier on the curves is the least classical energy at which the two states meet, with the carrier at its band's edge. Tunnelling or a crossing off the line can make a real activation energy far lower, and a repulsive centre's field adds to it. Marcus's is (released − λ)²/4λ, for the mean relaxation energy λ, where the two are within twofold. A capture is inverted if it releases more than the final charge's relaxation energy. Light's energies are vertical ones, between the level and that band's edge. They're given where they lie in the gap and both charges keep the carrier on the defect, and don't show that it glows. A width is at half height, for a Gaussian. It takes one vibration along the line for all those in the cell, and so is narrower than they would give wherever soft and stiff ones both take part. A cross-section is for direct capture by many phonons alone, into one final structure, and is the coefficient over √(3kT/m), with the density-of-states mass. It leaves out capture through excited or hydrogen-like states, other vibrations, Auger capture and light, so a real one can be far larger. The carrier is taken to be in its band, though many oxides trap holes by themselves. A host's atom between the sites, with an empty site beside it, has sometimes just swung aside by about 1 Å, with its bonds whole. A small v is a vacancy.", "notes_with_values_in_HSE06_unless_they_name_another_method": ["In this host HSE06 traps a hole with no defect, about 0.11 eV from its band's edge. So a defect binds one only by as much as its level is deeper than that."], "band_gap_eV": {"HSE06": 5.72, "DD-r²SCAN": 6.58, "HISS": 6.58, "r²SCAN": 4.59}, "level_above_valence_band_eV": {"HSE06": 1.58, "DD-r²SCAN": 2.06, "HISS": 2.15, "r²SCAN": 0.87}, "distance_between_the_minima_u½Å": {"HSE06": 2.68, "DD-r²SCAN": 2.7, "HISS": 2.74, "r²SCAN": 2.55}, "longest_move_of_an_atom_Å": {"HSE06": 0.16, "DD-r²SCAN": 0.17, "HISS": 0.17, "r²SCAN": 0.17}, "part_of_each_relaxation_energy_from_ions_beyond_the_cell_eV": 0.28, "states": [{"charge": 2, "net_spin_μB": 1, "structure_in_HSE06": "One N lies 0.68 Å from a 3-fold site of O, with 1 O at 1.37 Å and 3 Hf at 2.23 to 2.40 Å. Of the host's other atoms, these have drawn apart: Hf–O from 2.14 to 3.16 Å.", "relaxation_is_a_rough_one_from_an_extended_curve_in": "r²SCAN", "relaxation_energy_eV": {"HSE06": 1.32, "DD-r²SCAN": 1.39, "HISS": 1.47, "r²SCAN": 1.14}, "phonon_energy_meV": {"HSE06": 36, "DD-r²SCAN": 36, "HISS": 37, "r²SCAN": 35}, "Huang_Rhys_factor": {"HSE06": 32.0, "DD-r²SCAN": 34.0, "HISS": 36.0, "r²SCAN": 28.0}}, {"charge": 1, "net_spin_μB": 0, "structure_in_HSE06": "One N lies 0.56 Å from a 3-fold site of O, with 1 O at 1.49 Å and 3 Hf at 2.15 to 2.18 Å. Of the host's other atoms, these have drawn apart: Hf–O from 2.14 to 3.06 Å.", "relaxation_energy_eV": {"HSE06": 1.37, "DD-r²SCAN": 1.42, "HISS": 1.49, "r²SCAN": 1.26}, "phonon_energy_meV": {"HSE06": 36, "DD-r²SCAN": 37, "HISS": 38, "r²SCAN": 36}, "Huang_Rhys_factor": {"HSE06": 33.0, "DD-r²SCAN": 34.0, "HISS": 35.0, "r²SCAN": 31.0}}], "electron_capture": {"reaction": "N_O(+2) + e⁻ → N_O(+1)", "centre": "attractive", "energy_released_eV": {"HSE06": 4.14, "DD-r²SCAN": 4.52, "HISS": 4.43, "r²SCAN": 3.72}, "Marcus's_barrier_eV": {"HSE06": 1.45, "DD-r²SCAN": 1.73, "HISS": 1.47, "r²SCAN": 1.32}, "emitted_light_eV": {"HSE06": 2.77, "DD-r²SCAN": 3.1, "HISS": 2.94, "r²SCAN": 2.46}, "its_width_at_0_K_eV": {"HSE06": 0.58, "DD-r²SCAN": 0.59, "HISS": 0.6, "r²SCAN": 0.57}, "absorbed_light_that_frees_the_carrier_eV": {"HSE06": 5.46, "DD-r²SCAN": 5.91, "HISS": 5.9}, "doubts_on_the_cross_section": "In HSE06 the capture releases over three times its relaxation energy, where one vibration gives far too little, and other routes usually take over. An attractive centre often captures much faster through its hydrogen-like states.", "direct_multiphonon_cross_section_at_300_K_cm²": {"HSE06": "under 1e-24", "DD-r²SCAN": "under 1e-24", "HISS": "under 1e-24", "r²SCAN": "under 1e-24"}, "in_HSE06": {"coupling_eV_per_u½Å": 0.021, "coupling_taken_at": "N_O(+1)", "Sommerfeld_factor_at_300_K": 21.0}}, "hole_capture": {"reaction": "N_O(+1) + h⁺ → N_O(+2)", "centre": "repulsive", "energy_released_eV": {"HSE06": 1.58, "DD-r²SCAN": 2.06, "HISS": 2.15, "r²SCAN": 0.87}, "barrier_rests_on_an_extended_curve_in": "HSE06 and r²SCAN", "barrier_on_the_curves_eV": {"HSE06": 0.02, "HISS": 0.09, "r²SCAN": 0.02}, "Marcus's_barrier_eV": {"HSE06": 0.01, "DD-r²SCAN": 0.08, "HISS": 0.08, "r²SCAN": 0.02}, "emitted_light_eV": {"HSE06": 0.26, "DD-r²SCAN": 0.67, "HISS": 0.68}, "absorbed_light_that_frees_the_carrier_eV": {"HSE06": 2.95, "DD-r²SCAN": 3.48, "HISS": 3.63, "r²SCAN": 2.13}, "direct_multiphonon_cross_section_at_300_K_cm²": {"HSE06": 1e-17, "DD-r²SCAN": 1.4e-18, "HISS": 1.7e-18, "r²SCAN": 6.9e-18}, "its_range_among_the_hybrids_in_decades": 0.9, "in_HSE06": {"coupling_eV_per_u½Å": 0.02, "coupling_taken_at": "N_O(+2)", "Sommerfeld_factor_at_300_K": 0.0014, "coefficient_at_300_K_cm³_per_s": 6.7e-11, "cross_section_cm²": {"150 K": 1.4e-18, "450 K": 2.5e-17}, "its_activation_energy_near_300_K_eV": 0.06}}, "agreement_between_methods": {"the_level_lies": {"in the gap's lower half": "HSE06, DD-r²SCAN, HISS and r²SCAN"}, "the_lower_barrier_on_the_curves_is": {"the hole's": "HSE06, DD-r²SCAN, HISS and r²SCAN"}, "the_electron's_capture_is": {"inverted": "HSE06, DD-r²SCAN, HISS and r²SCAN"}, "the_hole's_capture_is": {"inverted": "HSE06, DD-r²SCAN and HISS", "not inverted": "r²SCAN"}, "range_of_λ_among_the_hybrids_as_percent_of_its_mean": 9}, "atoms_in_HSE06": {"orbital_that_takes_the_carrier": "By Löwdin's projections at x = 0.5 and one k-point, which can make like atoms differ, it has 54% on N1 (mostly p), 11% on O1 (mostly p), 9% on Hf3 (mostly d) and 5% on O2 (mostly p), and 1% on the half of the atoms that is furthest from the defect.", "bonds_and_near_distances_that_change_most_Å_from_+2_to_+1": ["Hf3–N1 2.398 → 2.184", "O1–N1 1.369 → 1.493", "Hf3–O1 2.173 → 2.068", "O6–Hf1 2.151 → 2.242", "Hf2–N1 2.242 → 2.152", "Hf1–N1 2.232 → 2.146"], "columns": "atom | place at x = 0, in Å from the defect's middle | move to x = 1, in Å | moments at x = 0 and 1, in μB | Bader charges likewise", "nearest_atoms": ["N1 | 0.00 0.00 0.00 | -0.10 0.13 -0.02 | 0.57 0.00 | -0.57 -0.99", "O1 | 0.04 -0.43 -1.30 | 0.01 0.02 -0.10 | 0.16 0.00 | -0.87 -0.97", "Hf1 | -1.60 -1.11 1.08 | 0.07 0.04 -0.05 | 0.01 0.00 | 2.75 2.75", "Hf2 | 1.48 1.57 0.60 | -0.07 -0.02 -0.04 | 0.01 0.00 | 2.73 2.73", "Hf3 | -1.23 1.31 -1.59 | 0.04 -0.07 0.04 | 0.06 0.00 | 2.73 2.71", "O2 | 0.15 -2.18 1.36 | -0.01 -0.06 0.04 | 0.05 0.00 | -1.33 -1.35", "O3 | 0.59 2.17 -1.26 | 0.03 0.07 -0.04 | 0.03 0.00 | -1.36 -1.36", "O4 | 2.56 0.00 -0.58 | 0.00 0.00 0.00 | 0.01 0.00 | -1.39 -1.39", "O5 | -2.60 0.04 -0.54 | -0.09 -0.02 -0.04 | 0.02 0.00 | -1.40 -1.41", "O6 | -2.62 -2.59 2.27 | 0.00 -0.01 -0.01 | 0.00 0.00 | -1.40 -1.41"]}, "curves_in_HSE06": {"columns": "x | Q in u½Å | the cell's energy in eV above its own minimum, of N_O(+2) | of N_O(+1). Brackets mark a point that the curve leaves out, as one charge's electrons are changing their state there or before it, and a dash one that wasn't obtained.", "points": ["-1.53 | -4.10 | 2.596 | 6.480", "-1.12 | -3.01 | 1.400 | 4.678", "-0.74 | -1.98 | 0.602 | 3.194", "-0.36 | -0.97 | 0.143 | 1.990", "0.00 | 0.00 | 0.000 | 1.090", "0.25 | 0.67 | 0.067 | 0.619", "0.50 | 1.34 | 0.267 | 0.278", "0.75 | 2.01 | 0.592 | 0.070", "1.00 | 2.68 | 1.032 | 0.000", "1.35 | 3.62 | (1.794) | 0.145", "1.72 | 4.60 | (2.390) | 0.607", "2.08 | 5.57 | – | 1.409", "2.46 | 6.58 | – | 2.610"]}, "host_crystal": {"primitive_cell_Å": ["5.1136 0.0000 -0.0068", "0.0000 5.1816 0.0000", "-0.8647 0.0000 5.2237"], "supercell_matrix": [[-1, 2, -1], [1, 2, 1], [2, -1, -1]], "nearest_image_Å": 12.4, "means_over_directions_in_r²SCAN": {"optical_permittivity": 4.55, "static_permittivity": 17.6, "mean_longitudinal_optical_phonon_meV": 83}, "masses_of_one_band_and_valley_in_HSE06": {"electron": {"density_of_states": 1.6, "harmonic_mean": 1.3}, "hole": {"density_of_states": 3.1, "harmonic_mean": 2.7}}}, "notes_on_the_results": {"notes_with_values_in_HSE06_unless_they_name_another_method": ["This N_O(+2) lies 0.24 eV above the lowest that was found at that charge, and so is metastable. The level between the two charges' lowest states is at 1.82 eV from the valence band's edge.", "N_O(+1) is never the lowest charge (a negative U), by at least 0.09 eV: +2 and -1 are equal at 1.73 eV from the valence band's edge, though their lowest states and its own aren't all on one kind of site."]}, "run_times": ["HSE06 relaxation and search for lower electronic states in our DFT code, 4 runs (144 atoms): 30 to 44 s each on one H100.", "HSE06 in our DFT code: both charges' relaxations, the points of both curves, and the searches for lower electronic states (144 atoms): 240 s on one H100.", "HSE06 relaxation of the perfect supercell, and band edges in the primitive cell, in our DFT code (144 atoms): 19 s on one H200.", "HSE06 electron–phonon couplings with the band edges in our DFT code (144 atoms): 212 s on one H100.", "DD-r²SCAN in our DFT code: both charges' relaxations, the points of both curves, and the searches for lower electronic states (144 atoms): 311 s on one H100.", "DD-r²SCAN relaxation of the perfect supercell, and band edges in the primitive cell, in our DFT code (144 atoms): 17 s on one H200.", "HISS in our DFT code: both charges' relaxations, the points of both curves, and the searches for lower electronic states (144 atoms): 313 s on one H100.", "HISS relaxation of the perfect supercell, and band edges in the primitive cell, in our DFT code (144 atoms): 49 s on one H200.", "r²SCAN in our DFT code: both charges' relaxations, the points of both curves, and the searches for lower electronic states (144 atoms): 1,161 s on 32 vCPUs (Intel Xeon).", "r²SCAN relaxation of the perfect supercell, and band edges in the primitive cell, in our DFT code (144 atoms): 20 s on 32 vCPUs (AMD EPYC)."]}